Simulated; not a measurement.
{"series": "XPS lines: P in place of the X (X is the site's own atom), at the dangling bond that H123 leaves in a stack of SiO₂ on Si(110), and in stacks of the same bonding, by the channel's share of Ge", "what_changes": "the channel's share of Ge. The atom with the hole differs too, as each member says", "about": "These values are gathered from the members' own records, and the series may have further members that aren't given here. A pair of members is compared in the methods that have both. The methods disagree on it if two put it in opposite orders, each by more than any stated margin, and it's otherwise too close to tell if one is within that margin. Signs are counted likewise. A percentage is null where the mean size is within the margin. Agreement between methods doesn't show that they're right.", "quantities": [{"quantity": "the change that the defect makes in an atom's O 1s binding energy, in eV, with the defect in charge 0", "methods_and_checks": [{"for": ["0%: a dangling bond on Si, backed by two O and one Si, with P in place of the Si (built at H123 and Si122), 1.5 Å into the amorphous SiO₂ from interface 1: O228, bonded to the added P, with bonds to one P and one Si"], "about": "XPS binding energies by ΔSCF in VASP 6.6.1, with plane waves to 420 eV and PAW potentials, in the screened hybrid HSE06, the meta-GGA r²SCAN and the GGA PBEsol, each self-consistent. A binding energy is the total energy with one core electron taken from one atom, less the ground state's, with the atoms held. The valence electrons relax about the hole. The hole is spherical and has no spin, and the other core electrons are frozen, so there are no multiplets, spin–orbit splittings, satellites or widths. The structures were relaxed beforehand in our DFT code's HSE06. The runs have the one k-point (¼, ¼, ¼). The electron leaves the cell, and the hole's periodic images are removed by this study's own solution of Komsa and Pasquarello's model, with the layers' calculated optical permittivities. That leaves a lone hole at its nearest interface, with the thick layer on each side going on for ever, and with any layer of under 8.5 Å between them as it is. No layer has free carriers. The defect has the lowest form that a search found near its site, from starts that were built by rule or proposed by learned potentials. It's named as it was built, and its bonds show what it became. Only a few of the added and near atoms have a hole. Most near ones were picked for a bond to an added atom or for the largest change of their potential in our DFT code, so they aren't typical. Each charge has the spin that a search for lower electronic states found in our DFT code, and keeps it with the hole. Of the charges that stayed at the defect, those given are up to three that HSE06 has lowest as the Fermi level crosses the gap of Si, with the one at its top, and the neutral one of a bare O vacancy. None under −4 was tried, and those over +4 only for some impurities and added protons. The defect's own images are removed by that model too, with static permittivities, and its cell is lined up with the clean stack at the far atoms. Each binding energy is calculated as a difference from the same line in a gas, and put on an absolute scale by the measured O 1s at 539.9 eV in H₂O (as given in Huang, J. Chem. Theory Comput., 20, 7990, 2024). A shift uses no measured value. The valence edge of Si is its bulk's, at the layer's middle in the clean stack, in each functional's own bands, and a crystal's includes spin–orbit coupling. Its distance from this cell's last filled level is our DFT code's, with r²SCAN's for PBEsol. A measurement from the Fermi level is higher by that level's height over the edge. Against measurements, this study's HSE06 values (r²SCAN's at metals) were off on average by 0.32 eV (28.4%) in 55 shifts of atoms at interfaces or defects (with the right sign in 50 of the 51 of 0.3 eV or more), 0.33 eV (12.1%) in 16 shifts between layers (with the right sign in 16 of the 16 of 0.3 eV or more) and 0.42 eV (42% of a typical shift of 1 eV) in 38 lines counted from another element's or from a metal's Fermi level. Our marks are 25% with nine right signs in ten for each of the first two groups, and 0.5 eV for the third. By those, the first misses. Without GeO₂'s values, whose miss led us to change Ge's PAW file, the first group was 0.29 eV (26.6%) off, and the first misses. 49 more measured values have no calculated one. A measured peak's assignment to a bonding is itself often inferred, and some were measured on another shell, as Ga's and Ge's 3d. Of the shifts in the first two groups, O's 12 were 0.50 eV (32.1%) off. As a test of the frozen core, HSE06's shifts between gas molecules were set against all-electron ΔSCF in PySCF: O 1s was, on average over 15 shifts, 0.02 eV (1%) off. Each value is one atom's, in one small model, and atoms of one bonding differ by a few tenths of an eV in a glass. The core is frozen but for the hole."}, {"for": ["25%: a dangling bond on Si, backed by two O and one Si, with P in place of the Si (built at H123 and Si122), 1.5 Å into the amorphous SiO₂ from interface 1: O228, bonded to the added P, with bonds to one P and one Si"], "about": "XPS binding energies by ΔSCF in VASP 6.6.1, with plane waves to 420 eV and PAW potentials, in the screened hybrid HSE06, the meta-GGA r²SCAN and the GGA PBEsol, each self-consistent. A binding energy is the total energy with one core electron taken from one atom, less the ground state's, with the atoms held. The valence electrons relax about the hole. The hole is spherical and has no spin, and the other core electrons are frozen, so there are no multiplets, spin–orbit splittings, satellites or widths. The structures were relaxed beforehand in our DFT code's HSE06. The runs have the one k-point (¼, ¼, ¼). The electron leaves the cell, and the hole's periodic images are removed by this study's own solution of Komsa and Pasquarello's model, with the layers' calculated optical permittivities. That leaves a lone hole at its nearest interface, with the thick layer on each side going on for ever, and with any layer of under 8.5 Å between them as it is. No layer has free carriers. The defect has the lowest form that a search found near its site, from starts that were built by rule or proposed by learned potentials. It's named as it was built, and its bonds show what it became. Only a few of the added and near atoms have a hole. Most near ones were picked for a bond to an added atom or for the largest change of their potential in our DFT code, so they aren't typical. Each charge has the spin that a search for lower electronic states found in our DFT code, and keeps it with the hole. Of the charges that stayed at the defect, those given are up to three that HSE06 has lowest as the Fermi level crosses the gap of Si₀.₇₅Ge₀.₂₅, with the one at its top, and the neutral one of a bare O vacancy. None under −4 was tried, and those over +4 only for some impurities and added protons. The defect's own images are removed by that model too, with static permittivities, and its cell is lined up with the clean stack at the far atoms. Each binding energy is calculated as a difference from the same line in a gas, and put on an absolute scale by the measured O 1s at 539.9 eV in H₂O (as given in Huang, J. Chem. Theory Comput., 20, 7990, 2024). A shift uses no measured value. The valence edge of Si₀.₇₅Ge₀.₂₅ is its bulk's, at the layer's middle in the clean stack, in each functional's own bands, and a crystal's includes spin–orbit coupling. Its distance from this cell's last filled level is our DFT code's, with r²SCAN's for PBEsol. A measurement from the Fermi level is higher by that level's height over the edge. Against measurements, this study's HSE06 values (r²SCAN's at metals) were off on average by 0.32 eV (28.4%) in 55 shifts of atoms at interfaces or defects (with the right sign in 50 of the 51 of 0.3 eV or more), 0.33 eV (12.1%) in 16 shifts between layers (with the right sign in 16 of the 16 of 0.3 eV or more) and 0.42 eV (42% of a typical shift of 1 eV) in 38 lines counted from another element's or from a metal's Fermi level. Our marks are 25% with nine right signs in ten for each of the first two groups, and 0.5 eV for the third. By those, the first misses. Without GeO₂'s values, whose miss led us to change Ge's PAW file, the first group was 0.29 eV (26.6%) off, and the first misses. 49 more measured values have no calculated one. A measured peak's assignment to a bonding is itself often inferred, and some were measured on another shell, as Ga's and Ge's 3d. Of the shifts in the first two groups, O's 12 were 0.50 eV (32.1%) off. As a test of the frozen core, HSE06's shifts between gas molecules were set against all-electron ΔSCF in PySCF: O 1s was, on average over 15 shifts, 0.02 eV (1%) off. Each value is one atom's, in one small model, and atoms of one bonding differ by a few tenths of an eV in a glass. The core is frozen but for the hole."}], "members": [{"member": "0%: a dangling bond on Si, backed by two O and one Si, with P in place of the Si (built at H123 and Si122), 1.5 Å into the amorphous SiO₂ from interface 1: O228, bonded to the added P, with bonds to one P and one Si", "HSE06": 0.12, "r²SCAN": 0.14, "PBEsol": 0.14}, {"member": "25%: a dangling bond on Si, backed by two O and one Si, with P in place of the Si (built at H123 and Si122), 1.5 Å into the amorphous SiO₂ from interface 1: O228, bonded to the added P, with bonds to one P and one Si", "HSE06": 0.12, "r²SCAN": 0.14, "PBEsol": 0.15}], "agreement": {"margin": 0.1, "all methods": {"on_each_member's_sign": {"agree": 2, "disagree": 0}, "on_each_pair's_order": {"agree": 0, "disagree": 0, "too_close_to_tell": 1}}, "r²SCAN against HSE06": {"on_each_member's_sign": {"agree": 2, "disagree": 0}, "on_each_pair's_order": {"agree": 0, "disagree": 0, "too_close_to_tell": 1}, "mean_difference": 0.02, "mean_absolute_difference_as_percent_of_the_mean_size": 16.7, "mean_absolute_difference_in_changes_between_members_as_percent_of_their_mean_size": null}, "PBEsol against HSE06": {"on_each_member's_sign": {"agree": 2, "disagree": 0}, "on_each_pair's_order": {"agree": 0, "disagree": 0, "too_close_to_tell": 1}, "mean_difference": 0.025, "mean_absolute_difference_as_percent_of_the_mean_size": 20.8, "mean_absolute_difference_in_changes_between_members_as_percent_of_their_mean_size": null}}}, {"quantity": "the added atom's P 2p₃/₂ binding energy from the valence edge of the first layer, in eV, with the defect in charge 0", "methods_and_checks": [{"for": ["0%: a dangling bond on Si, backed by two O and one Si, with P in place of the Si (built at H123 and Si122), 1.5 Å into the amorphous SiO₂ from interface 1: P232, added, with bonds to two O and one Si"], "about": "XPS binding energies by ΔSCF in VASP 6.6.1, with plane waves to 420 eV and PAW potentials, in the screened hybrid HSE06, the meta-GGA r²SCAN and the GGA PBEsol, each self-consistent. A binding energy is the total energy with one core electron taken from one atom, less the ground state's, with the atoms held. The valence electrons relax about the hole. The hole is spherical and has no spin, and the other core electrons are frozen, so there are no multiplets, spin–orbit splittings, satellites or widths. The structures were relaxed beforehand in our DFT code's HSE06. The runs have the one k-point (¼, ¼, ¼). The electron leaves the cell, and the hole's periodic images are removed by this study's own solution of Komsa and Pasquarello's model, with the layers' calculated optical permittivities. That leaves a lone hole at its nearest interface, with the thick layer on each side going on for ever, and with any layer of under 8.5 Å between them as it is. No layer has free carriers. The defect has the lowest form that a search found near its site, from starts that were built by rule or proposed by learned potentials. It's named as it was built, and its bonds show what it became. Only a few of the added and near atoms have a hole. Most near ones were picked for a bond to an added atom or for the largest change of their potential in our DFT code, so they aren't typical. Each charge has the spin that a search for lower electronic states found in our DFT code, and keeps it with the hole. Of the charges that stayed at the defect, those given are up to three that HSE06 has lowest as the Fermi level crosses the gap of Si, with the one at its top, and the neutral one of a bare O vacancy. None under −4 was tried, and those over +4 only for some impurities and added protons. The defect's own images are removed by that model too, with static permittivities, and its cell is lined up with the clean stack at the far atoms. Each binding energy is calculated as a difference from the same line in a gas, and put on an absolute scale by the measured P 2p₃/₂ at 136.87 eV in PH₃ (as given in Perry, J. Am. Chem. Soc., 97, 4899, 1975, on an old scale that is probably about 0.2 eV low). A shift uses no measured value. The valence edge of Si is its bulk's, at the layer's middle in the clean stack, in each functional's own bands, and a crystal's includes spin–orbit coupling. Its distance from this cell's last filled level is our DFT code's, with r²SCAN's for PBEsol. A measurement from the Fermi level is higher by that level's height over the edge. Against measurements, this study's HSE06 values (r²SCAN's at metals) were off on average by 0.32 eV (28.4%) in 55 shifts of atoms at interfaces or defects (with the right sign in 50 of the 51 of 0.3 eV or more), 0.33 eV (12.1%) in 16 shifts between layers (with the right sign in 16 of the 16 of 0.3 eV or more) and 0.42 eV (42% of a typical shift of 1 eV) in 38 lines counted from another element's or from a metal's Fermi level. Our marks are 25% with nine right signs in ten for each of the first two groups, and 0.5 eV for the third. By those, the first misses. Without GeO₂'s values, whose miss led us to change Ge's PAW file, the first group was 0.29 eV (26.6%) off, and the first misses. 49 more measured values have no calculated one. A measured peak's assignment to a bonding is itself often inferred, and some were measured on another shell, as Ga's and Ge's 3d. As a test of the frozen core, HSE06's shifts between gas molecules were set against all-electron ΔSCF in PySCF: P 2p was, on average over 2 shifts, 0.44 eV (8%) too large. Each value is one atom's, in one small model, and atoms of one bonding differ by a few tenths of an eV in a glass. The core is frozen but for the hole."}, {"for": ["25%: a dangling bond on Si, backed by two O and one Si, with P in place of the Si (built at H123 and Si122), 1.5 Å into the amorphous SiO₂ from interface 1: P232, added, with bonds to two O and one Si"], "about": "XPS binding energies by ΔSCF in VASP 6.6.1, with plane waves to 420 eV and PAW potentials, in the screened hybrid HSE06, the meta-GGA r²SCAN and the GGA PBEsol, each self-consistent. A binding energy is the total energy with one core electron taken from one atom, less the ground state's, with the atoms held. The valence electrons relax about the hole. The hole is spherical and has no spin, and the other core electrons are frozen, so there are no multiplets, spin–orbit splittings, satellites or widths. The structures were relaxed beforehand in our DFT code's HSE06. The runs have the one k-point (¼, ¼, ¼). The electron leaves the cell, and the hole's periodic images are removed by this study's own solution of Komsa and Pasquarello's model, with the layers' calculated optical permittivities. That leaves a lone hole at its nearest interface, with the thick layer on each side going on for ever, and with any layer of under 8.5 Å between them as it is. No layer has free carriers. The defect has the lowest form that a search found near its site, from starts that were built by rule or proposed by learned potentials. It's named as it was built, and its bonds show what it became. Only a few of the added and near atoms have a hole. Most near ones were picked for a bond to an added atom or for the largest change of their potential in our DFT code, so they aren't typical. Each charge has the spin that a search for lower electronic states found in our DFT code, and keeps it with the hole. Of the charges that stayed at the defect, those given are up to three that HSE06 has lowest as the Fermi level crosses the gap of Si₀.₇₅Ge₀.₂₅, with the one at its top, and the neutral one of a bare O vacancy. None under −4 was tried, and those over +4 only for some impurities and added protons. The defect's own images are removed by that model too, with static permittivities, and its cell is lined up with the clean stack at the far atoms. Each binding energy is calculated as a difference from the same line in a gas, and put on an absolute scale by the measured P 2p₃/₂ at 136.87 eV in PH₃ (as given in Perry, J. Am. Chem. Soc., 97, 4899, 1975, on an old scale that is probably about 0.2 eV low). A shift uses no measured value. The valence edge of Si₀.₇₅Ge₀.₂₅ is its bulk's, at the layer's middle in the clean stack, in each functional's own bands, and a crystal's includes spin–orbit coupling. Its distance from this cell's last filled level is our DFT code's, with r²SCAN's for PBEsol. A measurement from the Fermi level is higher by that level's height over the edge. Against measurements, this study's HSE06 values (r²SCAN's at metals) were off on average by 0.32 eV (28.4%) in 55 shifts of atoms at interfaces or defects (with the right sign in 50 of the 51 of 0.3 eV or more), 0.33 eV (12.1%) in 16 shifts between layers (with the right sign in 16 of the 16 of 0.3 eV or more) and 0.42 eV (42% of a typical shift of 1 eV) in 38 lines counted from another element's or from a metal's Fermi level. Our marks are 25% with nine right signs in ten for each of the first two groups, and 0.5 eV for the third. By those, the first misses. Without GeO₂'s values, whose miss led us to change Ge's PAW file, the first group was 0.29 eV (26.6%) off, and the first misses. 49 more measured values have no calculated one. A measured peak's assignment to a bonding is itself often inferred, and some were measured on another shell, as Ga's and Ge's 3d. As a test of the frozen core, HSE06's shifts between gas molecules were set against all-electron ΔSCF in PySCF: P 2p was, on average over 2 shifts, 0.44 eV (8%) too large. Each value is one atom's, in one small model, and atoms of one bonding differ by a few tenths of an eV in a glass. The core is frozen but for the hole."}], "members": [{"member": "0%: a dangling bond on Si, backed by two O and one Si, with P in place of the Si (built at H123 and Si122), 1.5 Å into the amorphous SiO₂ from interface 1: P232, added, with bonds to two O and one Si", "HSE06": 130.93, "r²SCAN": 131.12, "PBEsol": 131.19}, {"member": "25%: a dangling bond on Si, backed by two O and one Si, with P in place of the Si (built at H123 and Si122), 1.5 Å into the amorphous SiO₂ from interface 1: P232, added, with bonds to two O and one Si", "HSE06": 131.18, "r²SCAN": 131.34, "PBEsol": 131.39}], "agreement": {"margin": 0.1, "all methods": {"on_each_member's_sign": {"agree": 2, "disagree": 0}, "on_each_pair's_order": {"agree": 1, "disagree": 0}}, "r²SCAN against HSE06": {"on_each_member's_sign": {"agree": 2, "disagree": 0}, "on_each_pair's_order": {"agree": 1, "disagree": 0}, "mean_difference": 0.175, "mean_absolute_difference_as_percent_of_the_mean_size": 0.1, "mean_absolute_difference_in_changes_between_members_as_percent_of_their_mean_size": 12.0}, "PBEsol against HSE06": {"on_each_member's_sign": {"agree": 2, "disagree": 0}, "on_each_pair's_order": {"agree": 1, "disagree": 0}, "mean_difference": 0.235, "mean_absolute_difference_as_percent_of_the_mean_size": 0.2, "mean_absolute_difference_in_changes_between_members_as_percent_of_their_mean_size": 20.0}}}, {"quantity": "the change that the defect makes in an atom's Si 2p binding energy, in eV, with the defect in charge 0", "methods_and_checks": [{"for": ["0%: a dangling bond on Si, backed by two O and one Si, with P in place of the Si (built at H123 and Si122), 1.5 Å into the amorphous SiO₂ from interface 1: Si113, bonded to the added P, with bonds to three Si and one P"], "about": "XPS binding energies by ΔSCF in VASP 6.6.1, with plane waves to 420 eV and PAW potentials, in the screened hybrid HSE06, the meta-GGA r²SCAN and the GGA PBEsol, each self-consistent. A binding energy is the total energy with one core electron taken from one atom, less the ground state's, with the atoms held. The valence electrons relax about the hole. The hole is spherical and has no spin, and the other core electrons are frozen, so there are no multiplets, spin–orbit splittings, satellites or widths. The structures were relaxed beforehand in our DFT code's HSE06. The runs have the one k-point (¼, ¼, ¼). The electron leaves the cell, and the hole's periodic images are removed by this study's own solution of Komsa and Pasquarello's model, with the layers' calculated optical permittivities. That leaves a lone hole at its nearest interface, with the thick layer on each side going on for ever, and with any layer of under 8.5 Å between them as it is. No layer has free carriers. The defect has the lowest form that a search found near its site, from starts that were built by rule or proposed by learned potentials. It's named as it was built, and its bonds show what it became. Only a few of the added and near atoms have a hole. Most near ones were picked for a bond to an added atom or for the largest change of their potential in our DFT code, so they aren't typical. Each charge has the spin that a search for lower electronic states found in our DFT code, and keeps it with the hole. Of the charges that stayed at the defect, those given are up to three that HSE06 has lowest as the Fermi level crosses the gap of Si, with the one at its top, and the neutral one of a bare O vacancy. None under −4 was tried, and those over +4 only for some impurities and added protons. The defect's own images are removed by that model too, with static permittivities, and its cell is lined up with the clean stack at the far atoms. Each binding energy is calculated as a difference from the same line in a gas, and put on an absolute scale by the measured Si 2p at 107.3 eV in SiH₄ (as given in Ozaki, arXiv:1607.05544, 2016). A shift uses no measured value. The valence edge of Si is its bulk's, at the layer's middle in the clean stack, in each functional's own bands, and a crystal's includes spin–orbit coupling. Its distance from this cell's last filled level is our DFT code's, with r²SCAN's for PBEsol. A measurement from the Fermi level is higher by that level's height over the edge. Against measurements, this study's HSE06 values (r²SCAN's at metals) were off on average by 0.32 eV (28.4%) in 55 shifts of atoms at interfaces or defects (with the right sign in 50 of the 51 of 0.3 eV or more), 0.33 eV (12.1%) in 16 shifts between layers (with the right sign in 16 of the 16 of 0.3 eV or more) and 0.42 eV (42% of a typical shift of 1 eV) in 38 lines counted from another element's or from a metal's Fermi level. Our marks are 25% with nine right signs in ten for each of the first two groups, and 0.5 eV for the third. By those, the first misses. Without GeO₂'s values, whose miss led us to change Ge's PAW file, the first group was 0.29 eV (26.6%) off, and the first misses. 49 more measured values have no calculated one. A measured peak's assignment to a bonding is itself often inferred, and some were measured on another shell, as Ga's and Ge's 3d. Of the shifts in the first two groups, Si's 36 were 0.20 eV (10.8%) off. As a test of the frozen core, HSE06's shifts between gas molecules were set against all-electron ΔSCF in PySCF: Si 2p was, on average over 5 shifts, 0.26 eV (12%) too large. Each value is one atom's, in one small model, and atoms of one bonding differ by a few tenths of an eV in a glass. The core is frozen but for the hole."}, {"for": ["25%: a dangling bond on Si, backed by two O and one Si, with P in place of the Si (built at H123 and Si122), 1.5 Å into the amorphous SiO₂ from interface 1: Si113, bonded to the added P, with bonds to two Si, one Ge and one P"], "about": "XPS binding energies by ΔSCF in VASP 6.6.1, with plane waves to 420 eV and PAW potentials, in the screened hybrid HSE06, the meta-GGA r²SCAN and the GGA PBEsol, each self-consistent. A binding energy is the total energy with one core electron taken from one atom, less the ground state's, with the atoms held. The valence electrons relax about the hole. The hole is spherical and has no spin, and the other core electrons are frozen, so there are no multiplets, spin–orbit splittings, satellites or widths. The structures were relaxed beforehand in our DFT code's HSE06. The runs have the one k-point (¼, ¼, ¼). The electron leaves the cell, and the hole's periodic images are removed by this study's own solution of Komsa and Pasquarello's model, with the layers' calculated optical permittivities. That leaves a lone hole at its nearest interface, with the thick layer on each side going on for ever, and with any layer of under 8.5 Å between them as it is. No layer has free carriers. The defect has the lowest form that a search found near its site, from starts that were built by rule or proposed by learned potentials. It's named as it was built, and its bonds show what it became. Only a few of the added and near atoms have a hole. Most near ones were picked for a bond to an added atom or for the largest change of their potential in our DFT code, so they aren't typical. Each charge has the spin that a search for lower electronic states found in our DFT code, and keeps it with the hole. Of the charges that stayed at the defect, those given are up to three that HSE06 has lowest as the Fermi level crosses the gap of Si₀.₇₅Ge₀.₂₅, with the one at its top, and the neutral one of a bare O vacancy. None under −4 was tried, and those over +4 only for some impurities and added protons. The defect's own images are removed by that model too, with static permittivities, and its cell is lined up with the clean stack at the far atoms. Each binding energy is calculated as a difference from the same line in a gas, and put on an absolute scale by the measured Si 2p at 107.3 eV in SiH₄ (as given in Ozaki, arXiv:1607.05544, 2016). A shift uses no measured value. The valence edge of Si₀.₇₅Ge₀.₂₅ is its bulk's, at the layer's middle in the clean stack, in each functional's own bands, and a crystal's includes spin–orbit coupling. Its distance from this cell's last filled level is our DFT code's, with r²SCAN's for PBEsol. A measurement from the Fermi level is higher by that level's height over the edge. Against measurements, this study's HSE06 values (r²SCAN's at metals) were off on average by 0.32 eV (28.4%) in 55 shifts of atoms at interfaces or defects (with the right sign in 50 of the 51 of 0.3 eV or more), 0.33 eV (12.1%) in 16 shifts between layers (with the right sign in 16 of the 16 of 0.3 eV or more) and 0.42 eV (42% of a typical shift of 1 eV) in 38 lines counted from another element's or from a metal's Fermi level. Our marks are 25% with nine right signs in ten for each of the first two groups, and 0.5 eV for the third. By those, the first misses. Without GeO₂'s values, whose miss led us to change Ge's PAW file, the first group was 0.29 eV (26.6%) off, and the first misses. 49 more measured values have no calculated one. A measured peak's assignment to a bonding is itself often inferred, and some were measured on another shell, as Ga's and Ge's 3d. Of the shifts in the first two groups, Si's 36 were 0.20 eV (10.8%) off. As a test of the frozen core, HSE06's shifts between gas molecules were set against all-electron ΔSCF in PySCF: Si 2p was, on average over 5 shifts, 0.26 eV (12%) too large. Each value is one atom's, in one small model, and atoms of one bonding differ by a few tenths of an eV in a glass. The core is frozen but for the hole."}], "members": [{"member": "0%: a dangling bond on Si, backed by two O and one Si, with P in place of the Si (built at H123 and Si122), 1.5 Å into the amorphous SiO₂ from interface 1: Si113, bonded to the added P, with bonds to three Si and one P", "HSE06": 0.07, "r²SCAN": 0.07, "PBEsol": 0.06}, {"member": "25%: a dangling bond on Si, backed by two O and one Si, with P in place of the Si (built at H123 and Si122), 1.5 Å into the amorphous SiO₂ from interface 1: Si113, bonded to the added P, with bonds to two Si, one Ge and one P", "HSE06": 0.09, "r²SCAN": 0.08, "PBEsol": 0.07}], "agreement": {"margin": 0.1, "all methods": {"on_each_member's_sign": {"agree": 0, "disagree": 0, "too_close_to_tell": 2}, "on_each_pair's_order": {"agree": 0, "disagree": 0, "too_close_to_tell": 1}}, "r²SCAN against HSE06": {"on_each_member's_sign": {"agree": 0, "disagree": 0, "too_close_to_tell": 2}, "on_each_pair's_order": {"agree": 0, "disagree": 0, "too_close_to_tell": 1}, "mean_difference": -0.005, "mean_absolute_difference_as_percent_of_the_mean_size": null, "mean_absolute_difference_in_changes_between_members_as_percent_of_their_mean_size": null}, "PBEsol against HSE06": {"on_each_member's_sign": {"agree": 0, "disagree": 0, "too_close_to_tell": 2}, "on_each_pair's_order": {"agree": 0, "disagree": 0, "too_close_to_tell": 1}, "mean_difference": -0.015, "mean_absolute_difference_as_percent_of_the_mean_size": null, "mean_absolute_difference_in_changes_between_members_as_percent_of_their_mean_size": null}}}]}